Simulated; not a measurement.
{"formula": "Cu3GeSe3S", "space_group": "Cm", "property": "orbital make-up of the electronic states", "method": {"name": "r²SCAN, with Löwdin's projections of the states", "program": "our DFT code", "known_error": "In our tests on 61 crystals, our DFT code and VASP agreed within 0.05 eV on a centre and 1 point on a share nine times in ten, but another choice of orbitals often changes a share by 10 to 60% of itself, and typically moves a centre by 0.1 eV, or by 0.3 for an early metal's d and 0.7 for a metal's p."}, "notes": ["Our DFT code projects the states on free atoms' orbitals, made orthogonal by Löwdin's method, and our own script averages over energy, so counts and shares are approximate.", "A shell's centre is the mean energy of the middle 80% of its filled states, over all its element's atoms, and its marks are the means around their 10% and 90% points. Its count includes its share of the bonds, so a formally empty shell has one too.", "Energies are from the Fermi level, and states are counted down to −12 eV, or −17 for Ge 4s, Ge 4p, Se 4p and S 3p. A shell may have gaps between its marks, so its centre is a mean and needn't be a level. Weight in a distant band can pull a mark far out, and the centre too.", "Densities of states are of both spins, and are converged to about 5%, except beside narrow peaks and in dips. Those at the Fermi level are averaged over about 0.1 eV, so beside a steep edge they take in its tail.", "The rest of the states lies in shells that aren't named, such as most elements' outer s, or in no orbital, as between the atoms. Most metals' empty p shells aren't projected on, so their neighbours' counts and shares take in part of that weight.", "These states are calculated without spin–orbit coupling, which would split Se 4p."], "structure": {"cell": {"a": 7.652, "b": 7.722, "c": 6.673, "beta": 124.76}, "sites": [["Cu", "2a", 0, 0, 0], ["Cu", "4b", 0.0227, 0.2633, 0.5231], ["Ge", "2a", 0.5202, 0, 0.0084], ["Se", "2a", 0.1374, 0, 0.7536], ["Se", "4b", 0.1433, 0.2472, 0.2643], ["S", "2a", 0.6397, 0, 0.763]], "relaxed_in": "r²SCAN", "starting_structure": "a calculated one from the Open Quantum Materials Database"}, "values": {"filled_shells": {"Cu 3d": {"electrons_per_atom": 9.7, "centre_eV": -2.21, "lower_mark_eV": -3.9, "upper_mark_eV": -0.9}, "Ge 4s": {"electrons_per_atom": 1.4, "centre_eV": -9.89, "lower_mark_eV": -14.8, "upper_mark_eV": -5.1}, "Ge 4p": {"electrons_per_atom": 2.2, "centre_eV": null, "lower_mark_eV": null, "upper_mark_eV": -1.6}, "Se 4p": {"electrons_per_atom": 4.6, "centre_eV": -3.56, "lower_mark_eV": -5.9, "upper_mark_eV": -0.6}, "S 3p": {"electrons_per_atom": 4.7, "centre_eV": -4.16, "lower_mark_eV": -6.3, "upper_mark_eV": -0.9}}, "states_at_the_fermi_level_per_eV_per_atom": 0.55, "mean_states_per_eV_per_atom_in_ranges_from_the_fermi_level": {"−1.5 to 0 eV": 0.9, "−0.3 to 0 eV": 0.7, "0 to 0.3 eV": 0.35, "0 to 1.5 eV": 0.1}, "shares_at_the_fermi_level_percent": {"Se 4p": 44, "Cu 3d": 41, "S 3p": 10, "Ge 4p": 1, "the rest": 4}, "states_at_the_fermi_level_per_eV_per_atom_of_its_element": {"Cu 3d": 0.6, "Ge 4s": 0.011, "Ge 4p": 0.045, "Se 4p": 0.65, "S 3p": 0.43}}, "ground_state": {"method": "r²SCAN", "program": "our DFT code", "energy_above_hull_meV_per_atom": 3, "magnetic_order": "none"}, "notes_on_the_results": {"notes": ["Part of Ge 4p lies far down, among the s bands, which pull its lower mark down to −13.8 eV, and can pull its centre too, which comes out at −6.07 eV, so neither is given as a value.", "Within 1.5 eV of the Fermi level the density of states, per eV and atom and averaged over about 0.1 eV, is highest (1.63) at the lower end of that range. Unaveraged, it is under 0.002, as in a gap or a very light band, from about +0.53 to +1.08 eV."]}, "run_times": {"this_property": ["Our DFT code, r²SCAN single point with density of states (8 atoms, 7×7×7 k-mesh, 2,352-point k-mesh for the density of states): 66 s on 16 vCPUs (AMD EPYC)."]}}